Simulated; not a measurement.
{"formula": "Sm", "space_group": "R-3m", "property": "relaxed structure and ground state", "method": {"name": "optB88-vdW", "program": "VASP 6.6.1", "in_general": "The crystal is relaxed with density functional theory in VASP, a plane-wave PAW code, using optB88-vdW, a nonlocal van der Waals functional, with spin. DFT starts from a learned potential's guess (PET-MAD or PET-OMat) where that lies near the starting structure, and from the starting structure too where the guess goes far. A few collinear magnetic orders are tried wherever a moment survives, and the relaxation keeps the starting symmetry unless such an order lowers it. All this is at 0 K, for perfectly ordered crystals, without zero-point energy, spin–orbit coupling or a Hubbard U. VASP gives the energies, forces and stresses, and our own optimiser moves the atoms and the cell, with the stress corrected for the finite cutoff.", "caveats": ["Holding 4f in the core can leave false steps in formation energy against La and Lu, which keep it in the valence. We haven't measured them in optB88-vdW. A frozen 4f shell overstates the lanthanides' contraction. In our r²SCAN tests against measured cells, insulators' volumes were typically 2% too large with Pr or Nd and 1 to 2% too small with Dy to Tm, against 0.5% too large with Y, La or Lu.", "Our PAW files hold the 4f electrons of Sm in the core, as those of a trivalent ion, so its 4f moments and levels are left out unless a method treats that shell by name."]}, "notes": ["Sm is calculated as trivalent, with its 4f electrons held in the core, so their moment and levels are left out.", "Holding 4f in the core can leave false steps in formation energy against La and Lu, which keep it in the valence. We haven't measured them in optB88-vdW. A frozen 4f shell overstates the lanthanides' contraction. In our r²SCAN tests against measured cells, insulators' volumes were typically 2% too large with Pr or Nd and 1 to 2% too small with Dy to Tm, against 0.5% too large with Y, La or Lu."], "structure": {"cell": {"a": 3.616, "c": 26.1}, "sites": [["Sm", "3a", 0, 0, 0], ["Sm", "6c", 0, 0, 0.2225]], "relaxed_in": "optB88-vdW", "starting_structure": "a measured one from the Crystallography Open Database", "before_relaxation": {"space_group": "R-3m", "cell": {"a": 3.621, "c": 26.249}, "sites": [["Sm", "3a", 0, 0, 0], ["Sm", "6c", 0, 0, 0.2222]]}}, "values": {"volume_Å3_per_atom": 32.84, "density_g_per_cm3": 7.6, "formation_energy_eV_per_atom": 0.0, "band_gap_eV": 0.0, "magnetic_order_without_4f_moments": "none"}, "measured": ["Measured at an unlisted temperature: a = 3.621 Å and c = 26.249 Å (Daane et al., Acta Crystallographica, 1954; COD 9014498). The relaxed volume is 0.8% smaller. In the measured cell, the relaxed fractional coordinates put every atom within 0.01 Å of its measured place."], "notes_on_the_results": {"notes": ["Relaxed Sm: space group R-3m, 3 atoms in the primitive cell, 32.84 Å³ per atom, 7.60 g/cm³", "Neighbours: Sm1 has 12 Sm (6 at 3.57 and 6 at 3.62 Å) [cuboctahedron]. Sm2 has 12 Sm (3 at 3.57, 3 at 3.59 and 6 at 3.62 Å) [anticuboctahedron].", "Formation energy: 0.000 eV per atom, from rhombohedral Sm (space group R-3m).", "Magnetism: no moments. No lower state came from starting with parallel or opposed spins. Sm's 4f moment is left out, since its 4f electrons are held in the core.", "Band gap (optB88-vdW): none, so it is a metal. The density of states at the Fermi level, averaged over about 0.1 eV, is 1.23 per eV per atom."]}, "run_times": {"this_calculation": ["VASP, optB88-vdW single point, 8 runs (light settings): from 15 s (3 atoms, 64 k-points, spin-polarised) to 2.9 min (6 atoms, 196 k-points, spin-polarised) on 16 vCPUs, summing to 6.5 min.", "The learned potential PET-OMat, finite-difference Hessian to precondition DFT's relaxation, 2 runs (3 atoms): 9 to 13 s each on 4 vCPUs (Intel Xeon).", "VASP, optB88-vdW relaxation, 2 runs (3 atoms, 4 steps): 51 s (242 k-points) and 2.2 min (1,250 k-points) on 16 vCPUs.", "VASP, optB88-vdW single point with band energies (3 atoms, 578 k-points, bands at 144 k-points): 46 s on 16 vCPUs (AMD EPYC).", "Together these used 2.8 vCPU-hours."]}}